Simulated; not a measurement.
{"formula": "Sr3ReO6", "space_group": "P2_1/c", "property": "band gap", "method": {"name": "HSE06, without phonons or spin–orbit coupling", "program": "dft", "known_error": "In our one test on a magnet of a 4d or 5d metal HSE06's gap was about 2 eV wider than the measured one, and in 44 magnetic insulators of 3d metals it missed by 0.7 eV on average."}, "notes": ["The least direct gap is taken within one spin.", "HSE06's band edges were sought on its k-mesh, at points where the ground state's bands lie at or near their edges, and where its own levels pointed to a narrower gap. So a place that symmetry doesn't fix is usually taken from those bands, and is only rough.", "HSE06 with spin–orbit coupling isn't set up here for magnets.", "Spin–orbit coupling, which is left out, may change this gap.", "An atomic sphere holds only a third to three quarters of a 4d or 5d ion's spin.", "Coordinates of k are in the reciprocal axes of the conventional cell.", "The remaining notes are on the crystal's structure and ground state.", "Without a U, r²SCAN can turn an insulating oxide or halide with moments into a metal.", "The magnetic orders were compared without spin–orbit coupling, which is strong on Re, and can change which is lowest.", "r²SCAN can give a metal moments that are too large, or that the real one lacks, and can choose the wrong order."], "caution": "Some of these results are doubtful; see the notes after them.", "values": {"band_gap_eV": 0.96, "gap_type": "indirect", "valence_top_at": "zone-boundary point k = (0.5, 0, 0)", "conduction_bottom_at": "Γ", "least_direct_gap_eV": 1.13, "least_direct_gap_at": "near k = (0.02, 0, −0.17)", "band_gap_with_spin_orbit_eV": null, "sizes_of_the_largest_moments_within_atomic_spheres_μB": {"Re": 0.44}}, "structure": {"cell": {"a": 5.796, "b": 6.054, "c": 10.125, "beta": 124.32}, "sites": [["Sr", "2a", 0, 0, 0], ["Sr", "4e", 0.2604, 0.053, 0.7483], ["Re", "2d", 0.5, 0, 0.5], ["O", "4e", 0.1828, 0.0435, 0.2815], ["O", "4e", 0.2721, 0.6685, 0.0407], ["O", "4e", 0.3953, 0.2329, 0.0625]], "relaxed_in": "r²SCAN", "starting_structure": "a calculated one from the Open Quantum Materials Database"}, "ground_state": {"method": "r²SCAN", "program": "dft", "energy_above_hull_meV_per_atom": 24, "band_gap_eV": 0.0, "band_gap_with_spin_orbit_eV": 0.0, "magnetic_order": "ferromagnetic", "kind_of_order_is_decided_in_this_method": false}, "notes_on_the_results": {"notes": ["Both edges belong to the majority spin.", "HSE06 can hold up moments and open a false gap in a compound of a 4d or 5d metal that is really a metal, as many ruthenates and molybdates are.", "The structure was relaxed as a metal's, since r²SCAN leaves it no gap.", "The remaining notes are on the crystal's structure and ground state.", "The magnetic order is undecided, since the lowest states are too close to rank with confidence.", "The gap depends on the order: in r²SCAN and on the same k-points, another state, with opposed spins and no net moment, has a gap of 0.21 eV.", "Spin–orbit coupling takes the ground state's density of states at the Fermi level from 0.09 to 0.16 per eV per atom."]}, "run_times": {"this_property": ["HSE06 single point with band energies, 3 runs (20 atoms, 60 k-points, spin-polarised): from 85 s (bands at 9 k-points) to 2.4 min (bands at 10 k-points) on 16 vCPUs (Intel Xeon), summing to 5.5 min.", "HSE06 single point with band energies (20 atoms, 60 k-points, bands at 9 k-points, spin-polarised): 76 s on 32 vCPUs (Intel Xeon).", "PBEsol+U single point, 2 runs (20 atoms, 8 k-points, spin-polarised): 8 to 11 s each on 4 vCPUs (Intel Xeon).", "PBEsol+U search for the lowest filling of the orbitals (20 atoms, 8 k-points, spin-polarised, light settings): 2.2 min on 4 vCPUs (Intel Xeon).", "Together these used 2.3 vCPU-hours."]}}